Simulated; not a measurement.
{"series": "Loss of X from InMeX2 as a radical, in the gas", "what_changes": "the ligand X", "about": "These values are gathered from the members' own records, and the series may have further members that aren't given here. A pair of members is compared in the methods that have both. The methods disagree on it if two put it in opposite orders, each by more than any stated margin, and it's otherwise too close to tell if one is within that margin. Signs are counted likewise. A percentage is null where the mean size is within the margin. Agreement between methods doesn't show that they're right.", "quantities": [{"quantity": "the reaction's enthalpy at 298 K, in kJ/mol", "methods_and_checks": ["Single points, in Gaussian bases, on PBE0-D3(BJ) structures, with shared vibrational and spin–orbit terms. CCSD(T) is in a triple-zeta basis, with MP2's correction to quadruple zeta. A member may never have been made. The check that follows covers only the members that are marked as within it. On 36 measured main-group bond enthalpies (nearly all to H, halogens or alkyls, and none of them to Ga or In), ωB97M-V is off by a mean of 10 kJ/mol (3.1%), and passes the marks that were set beforehand."], "members": [{"member": "InH2Me (X = H)", "ωB97M-V": 302.2, "PBE0-D3(BJ)": 286.6, "r²SCAN-D4": 287.4, "ωB97M(2)": 300.0, "CCSD(T)": 299.8}, {"member": "InMeF2 (X = F)", "ωB97M-V": 467.8, "PBE0-D3(BJ)": 450.3, "r²SCAN-D4": 458.2, "ωB97M(2)": 466.1, "CCSD(T)": 463.3}, {"member": "InMeCl2 (X = Cl)", "ωB97M-V": 388.6, "PBE0-D3(BJ)": 379.2, "r²SCAN-D4": 378.6, "ωB97M(2)": 386.2, "CCSD(T)": 378.8}, {"member": "InMe(NH2)2 (X = NH2, amido)", "ωB97M-V": 312.5, "PBE0-D3(BJ)": 297.0, "r²SCAN-D4": 285.4, "ωB97M(2)": 315.0, "CCSD(T)": 309.9}, {"member": "InMe(NMe2)2 (X = NMe2, dimethylamido)", "ωB97M-V": 243.9, "PBE0-D3(BJ)": 226.5, "r²SCAN-D4": 210.6, "ωB97M(2)": 249.0, "CCSD(T)": 248.2}, {"member": "InMe(OH)2 (X = OH, hydroxo)", "ωB97M-V": 367.7, "PBE0-D3(BJ)": 351.4, "r²SCAN-D4": 350.0, "ωB97M(2)": 372.0, "CCSD(T)": 368.6}, {"member": "InMe(OMe)2 (X = OMe, methoxo)", "ωB97M-V": 298.9, "PBE0-D3(BJ)": 279.0, "r²SCAN-D4": 272.5, "ωB97M(2)": 306.0, "CCSD(T)": 308.2}], "agreement": {"margin": 4.0, "all methods": {"on_each_member's_sign": {"agree": 7, "disagree": 0}, "on_each_pair's_order": {"agree": 18, "disagree": 1, "too_close_to_tell": 2}}, "PBE0-D3(BJ) against ωB97M-V": {"on_each_member's_sign": {"agree": 7, "disagree": 0}, "on_each_pair's_order": {"agree": 20, "disagree": 0, "too_close_to_tell": 1}, "mean_difference": -15.9, "mean_absolute_difference_as_percent_of_the_mean_size": 4.7, "mean_absolute_difference_in_changes_between_members_as_percent_of_their_mean_size": 4.1}, "r²SCAN-D4 against ωB97M-V": {"on_each_member's_sign": {"agree": 7, "disagree": 0}, "on_each_pair's_order": {"agree": 19, "disagree": 0, "too_close_to_tell": 2}, "mean_difference": -19.8, "mean_absolute_difference_as_percent_of_the_mean_size": 5.8, "mean_absolute_difference_in_changes_between_members_as_percent_of_their_mean_size": 12.8}, "ωB97M(2) against ωB97M-V": {"on_each_member's_sign": {"agree": 7, "disagree": 0}, "on_each_pair's_order": {"agree": 20, "disagree": 0, "too_close_to_tell": 1}, "mean_difference": 1.81, "mean_absolute_difference_as_percent_of_the_mean_size": 1.1, "mean_absolute_difference_in_changes_between_members_as_percent_of_their_mean_size": 5.4}, "CCSD(T) against ωB97M-V": {"on_each_member's_sign": {"agree": 7, "disagree": 0}, "on_each_pair's_order": {"agree": 19, "disagree": 0, "too_close_to_tell": 2}, "mean_difference": -0.686, "mean_absolute_difference_as_percent_of_the_mean_size": 1.4, "mean_absolute_difference_in_changes_between_members_as_percent_of_their_mean_size": 8.6}}}, {"quantity": "the length of the bond that breaks, in Å", "methods_and_checks": ["Relaxed in PBE0-D3(BJ), in the DFT code. On 33 measured gas-phase bond lengths, PBE0-D3(BJ) is off by a mean of 0.009 Å (0.5%), and passes the marks that were set beforehand."], "members": [{"member": "InH2Me (X = H)", "PBE0-D3(BJ)": 1.732}, {"member": "InMeF2 (X = F)", "PBE0-D3(BJ)": 1.944}, {"member": "InMeCl2 (X = Cl)", "PBE0-D3(BJ)": 2.325}, {"member": "InMe(NH2)2 (X = NH2, amido)", "PBE0-D3(BJ)": 2.027}, {"member": "InMe(NMe2)2 (X = NMe2, dimethylamido)", "PBE0-D3(BJ)": 2.025}, {"member": "InMe(OH)2 (X = OH, hydroxo)", "PBE0-D3(BJ)": 1.993}, {"member": "InMe(OMe)2 (X = OMe, methoxo)", "PBE0-D3(BJ)": 1.989}]}]}